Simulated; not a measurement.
{"formula": "Al2TeSe2", "space_group": "I4_1md", "property": "point defect", "of": {"defect": "Se on Al's site"}, "method": {"name": "r²SCAN+rVV10 supercell at one k-point, searched from several starting structures in PBEsol, corrected for its size, and set against HSE06's band edges", "program": "VASP 6.6.1, with our DFT code for the band edges and the permittivity, and pydefect 0.10.1 for the correction"}, "notes": ["Charges from +3 to −3 were calculated, in a supercell of 50 atoms whose images lie 10.7 Å apart. There, at one mean-value k-point, away from Γ, VASP relaxed 27 defect structures with PBEsol, and then, with r²SCAN+rVV10, the best at each charge that the defect held. A relaxation stops, often at its first step in the second functional, once it is predicted to gain under 4 meV more in the first or 8 meV in the second, and that gain is counted. One that runs out of steps may have up to 50 meV left. The size correction (after Kumagai and Oba) uses a static permittivity of 6.8 to 8.1 by axis.", "The remaining notes are on the crystal's structure and ground state.", "The gap in r²SCAN+rVV10 is typically 20 to 30% too narrow, by our tests.", "With spin–orbit coupling a gap in r²SCAN+rVV10 is usually too narrow, so it needn't be nearer the real one than the gap without."], "caution": "Some of these results are doubtful; see the notes after them.", "values": {"stable_charges": null, "transition_levels": null, "formation_energy_with_fermi_level_at_valence_band_top_eV": null, "formation_energy_with_fermi_level_in_mid_gap_eV": null}, "structure": {"cell": {"a": 7.27, "c": 10.669}, "sites": [["Al", "8b", 0, 0.2213, 0], ["Te", "4a", 0, 0, 0.6017], ["Se", "8b", 0, 0.25, 0.2249]], "relaxed_in": "r²SCAN+rVV10", "starting_structure": "a calculated one, made by putting other elements into a structure from the Materials Project or the Crystallography Open Database and relaxing it with the learned potential PET-OMat"}, "ground_state": {"method": "r²SCAN+rVV10", "program": "our DFT code", "energy_above_hull_meV_per_atom": 0, "magnetic_order": "none"}, "notes_on_the_results": {"notes": ["The band edges are HSE06's, by our DFT code, 3.3 eV apart. Aligned by the mean electrostatic potential, HSE06's valence-band top lies 0.30 eV below r²SCAN+rVV10's, and its conduction-band bottom 0.10 eV above r²SCAN+rVV10's, whose gap is 2.88 eV with the supercell's settings. These values leave out spin–orbit coupling, which narrows the ground state's gap by 0.12 eV. Unless it is said below, a deep level stays put while those edges move, so its depth changes by that edge's shift.", "The defect's levels aren't settled, since at a charge of +3 the whole cell rearranged. Started from the same rearrangement, the perfect supercell gains nothing that matters in PBEsol, so the rearrangement is the defect's own, and reaches too far for this cell.", "The study goes on without counting those runs of the defect, so none of the numbers below is settled. That leaves no calculated state at a charge of +3, though one there may be stable. It may lie far lower, so any formation energy below may be far too high, and any charge beyond those that were calculated is a guess. As the Fermi level rises through the gap, the defect's charge goes from +1 to 0, then −1, then −2, then −3. (+1/0) lies 0.53 eV above the valence-band top and 2.76 eV below the conduction-band bottom. (0/−1) lies 0.97 eV above the valence-band top and 2.32 eV below the conduction-band bottom. (−1/−2) lies 1.82 eV above the valence-band top and 1.47 eV below the conduction-band bottom. (−2/−3) lies 1.84 eV above the valence-band top and 1.45 eV below the conduction-band bottom.", "At a charge of +1, it has 2 Te at 2.65 to 3.16 Å and 3 Se at 2.67 to 3.00 Å, where Al had 3 Se at 2.41 to 2.44 Å and 1 Te at 2.57 Å, and lies 0.7 Å off the site, and one Te atom has moved 1.0 Å towards the defect's site. At a charge of 0, with one unpaired electron and 81% of the atoms' spin on two Se, it has 3 Se at 2.55 to 3.08 Å and 1 Te at 2.61 Å, where Al had 3 Se at 2.41 to 2.44 Å and 1 Te at 2.57 Å, and lies 0.8 Å off the site. At a charge of −1, it has 2 Se at 2.50 to 2.99 Å, 1 Te at 2.64 Å and 1 Al at 2.76 Å, where Al had 3 Se at 2.41 to 2.44 Å and 1 Te at 2.57 Å (of which 1 Se is now 3.60 Å away), and lies 1.1 Å off the site, and one Te atom has moved 0.8 Å away from the defect's site. At a charge of −2, with one unpaired electron and 80% of the atoms' spin on one Te and three Se, it has 1 Al at 2.34 Å and 1 Te at 2.68 Å, where Al had 3 Se at 2.41 to 2.44 Å and 1 Te at 2.57 Å (of which 3 Se are now 3.11 to 4.23 Å away), and lies 2.0 Å off the site, and one Te atom has moved 1.9 Å away from the defect's site, and two Te have formed a bond of 3.26 Å. At a charge of −3, it has 1 Al at 2.33 Å and 1 Te at 2.62 Å, where Al had 3 Se at 2.41 to 2.44 Å and 1 Te at 2.57 Å (of which 3 Se are now 3.39 to 4.09 Å away), and lies 1.9 Å off the site, and one Te atom has moved 1.7 Å away from the defect's site.", "Formation energy, not settled: 2.23 eV with the Fermi level in mid-gap (2.38 eV at the valence-band top and −2.32 eV at the conduction-band bottom), under the conditions of growth that favour the defect most, with chemical potentials, counted from the elements at 0 K, of −0.71 eV for Se and −1.43 eV for Al, in equilibrium with elemental Te and solid Al₂Se₃ (structure by analogy). Under the conditions that favour it least, it costs 2.42 eV more. Where the energy is below zero, the defect would form until it had moved the Fermi level.", "At a charge of −2 the defect can capture a hole from the valence-band top, which frees 1.82 eV. Its luminescence isn't settled, since its levels aren't, so these numbers are only for information. The atoms then rearrange, by 23.3 amu^½ Å in mass-weighted distance, and give 0.69 eV to phonons, so the emission peaks at 1.13 eV. Of that relaxation, 0.10 eV is the correction for the cell's size, mostly for the ions' polarisation beyond it. The motion and its forces are only those within the cell. An atom moves by 1.5 Å or more, so that distance is too long if a like site lies nearer. By the forces that set off that motion, the phonons' mean energy is 13 meV, and so the Huang–Rhys factor is 51. That makes the band 0.23 eV wide at half its height in the cold, and 0.45 eV at 300 K. The two states' parabolas cross 0.47 eV up, which is the classical barrier to capture without light. Any error in HSE06's gap passes into these energies.", "At a charge of +3 at least one starting structure didn't settle, or rearranged the whole cell, and is left out.", "These further numbers aren't settled. A state at a charge of +3 isn't counted, since the whole cell rearranged. If it is counted, then by r²SCAN+rVV10's own states, at +3, +2, +1, 0, −1, −2 and −3, the uncounted state at a charge of +3 misses being stable by 0.15 eV.", "At a charge of −2 it has moved so far that it is really an interstitial beside a vacancy. Only the nearest neighbours are listed, so longer bonds may be left out."], "on_the_method": {"known_error": "This sort of defect wasn't checked systematically, but donors' levels deeper than 0.1 eV were 0.4 eV from measured ones on average, and anion vacancies' 0.6 eV; formation energies were 0.5 eV off for Schottky and Frenkel pairs, nearly all in halides, and a like calculation of neutral oxygen vacancies was 0.8 eV off."}}, "run_times": {"this_property": ["Our DFT code, r²SCAN single point, 2 runs (10 atoms): 10 s (75 k-points) and 13 s (5×5×5 k-mesh) on 4 vCPUs (AMD EPYC).", "Our DFT code, r²SCAN single point with band energies, 2 runs (10 atoms, 75 k-points): 21 s (bands at 43 k-points) and 21 s (bands at 28 k-points) on 4 vCPUs (AMD EPYC).", "Our DFT code, HSE06 single point with band energies (10 atoms, 75 k-points, bands at 2 k-points): 1.7 min on 16 vCPUs (Intel Xeon).", "Our DFT code, r²SCAN single point with band energies (10 atoms, 75 k-points, bands at 4 k-points): 13 s on 4 vCPUs (Intel Xeon).", "Our DFT code, r²SCAN DFPT Γ-point phonons, permittivity and Born charges with their ground state (10 atoms, 75 k-points, further k-points of its own for the field's response): 65 s on 16 vCPUs (Intel Xeon).", "pydefect, finite-size charge corrections, 32 runs: 1 to 3 s each on 4 vCPUs (AMD EPYC), summing to 69 s.", "Its runs, timed or not, include those on the perfect crystal, and any on an element, but not those behind its hull of competing phases."]}}